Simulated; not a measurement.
{"formula": "CdInO(AsO4)", "space_group": "C2/c", "property": "electric field gradients and quadrupole couplings", "method": {"name": "r²SCAN", "program": "dft", "known_error": "In our tests on 74 crystals, 83 quadrupole couplings of various elements lay typically 10% from the measured ones, and within 25% four times in five, though small ones can be far off."}, "notes": ["The gradients are for atoms at rest. Vzz is the tensor's principal value of largest size. A coupling is the size of eQVzz/h, for the isotope's tabulated quadrupole moment Q (Stone, IAEA, INDC(NDS)-0833, 2021). A site's number counts its element's sites in the structure's order.", "Spin–orbit coupling is left out, which can move the gradients at and beside In. In our tests it moved some heavy elements' by next to nothing, and Bi's in Bi₂Se₃ by over half.", "The remaining notes are on the crystal's structure and ground state.", "The gap of an oxide of Zn, Cd, In or tetravalent Sn in r²SCAN is often half the real one."], "caution": "Some of these results are doubtful; see the notes after them.", "values": {"sites": {"Cd": {"Vzz_1e21_V_per_m2": -19.9, "asymmetry": 0.68}, "In": {"Vzz_1e21_V_per_m2": -22.7, "asymmetry": 0.12, "isotope": "115In", "quadrupole_coupling_size_MHz": 424, "highest_NQR_line_MHz": 70.6}, "As": {"Vzz_1e21_V_per_m2": 2.38, "asymmetry": 0.92, "Vzz_axis": "at 79° to its shortest bond (to O)", "isotope": "75As", "quadrupole_coupling_size_MHz": 17.9, "highest_NQR_line_MHz": 10.1}, "O1": {"Vzz_1e21_V_per_m2": -10.2, "asymmetry": 0.21, "isotope": "17O", "quadrupole_coupling_size_MHz": 6.34, "highest_NQR_line_MHz": 1.88}, "O2": {"Vzz_1e21_V_per_m2": 12.6, "asymmetry": 0.18, "isotope": "17O", "quadrupole_coupling_size_MHz": 7.8, "highest_NQR_line_MHz": 2.32}, "O3": {"Vzz_1e21_V_per_m2": 11.8, "asymmetry": 0.36, "isotope": "17O", "quadrupole_coupling_size_MHz": 7.3, "highest_NQR_line_MHz": 2.14}}}, "structure": {"cell": {"a": 7.068, "b": 8.965, "c": 7.358, "beta": 113.15}, "sites": [["Cd", "4e", 0, 0.3279, 0.25], ["In", "4a", 0, 0, 0], ["As", "4e", 0, 0.6674, 0.25], ["O", "4e", 0, 0.0943, 0.25], ["O", "8f", 0.1099, 0.2248, 0.6298], ["O", "8f", 0.1657, 0.4535, 0.914]], "relaxed_in": "r²SCAN", "starting_structure": "a calculated one from the Alexandria database"}, "ground_state": {"method": "r²SCAN", "program": "dft", "energy_above_hull_meV_per_atom": 18, "magnetic_order": "none"}, "notes_on_the_results": {"notes": ["By Löwdin's projections, As's p orbital along the axis of Vzz holds 0.67 electrons, and the two across it 0.67 each on average. These counts move charge from anions to cations, so they compare only between sites with like neighbours, and to about 0.03 electron. In our tests an imbalance of under 0.2 electron followed the gradient poorly.", "Where the asymmetry is near 1, Vzz's sign and axis say little."]}, "run_times": {"this_property": ["r²SCAN single point with electric field gradients (16 atoms, 175 k-points): 9 s on 16 vCPUs (Intel Xeon).", "r²SCAN single point (16 atoms, 175 k-points): 8 s on 16 vCPUs (Intel Xeon).", "Together these used 4.5 vCPU-minutes."]}}